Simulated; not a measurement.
{"formula": "K2WO4", "space_group": "C2/m", "property": "lattice thermal conductivity", "of": {"temperature_K": 600}, "method": {"name": "the phonons' Boltzmann equation by relaxation times, with three-phonon and isotope scattering, and wave-like tunnelling between branches, on forces from r²SCAN", "program": "The DFT code and phono3py 4.13, with our own scripts for the force constants", "known_error": "In our tests near 300 K, some in PBEsol, crystals that were too anharmonic for this method or had imaginary modes came out at 0.3 to 4 times the measured value."}, "notes": ["An element's sites are numbered in the order in which the structure lists them.", "Wavevectors q are in the reciprocal axes of the conventional cell.", "The values leave out spin–orbit coupling.", "The remaining notes are on the crystal's structure and ground state.", "In a wide-gap oxide of Ti, V, Nb, Ta, Mo or W, the gap in r²SCAN is typically 0 to 15% below the measured edge of absorption, by our tests."], "caution": "Some of these results are doubtful; see the notes after them.", "values": {"conductivity_W_per_m_K": null}, "structure": {"cell": {"a": 12.377, "b": 6.088, "c": 7.536, "beta": 115.78}, "sites": [["K", "4i", 0.0084, 0, 0.2337], ["K", "4i", 0.3448, 0, 0.2528], ["W", "4i", 0.3244, 0, 0.774], ["O", "4i", 0.1674, 0, 0.6158], ["O", "4i", 0.4125, 0, 0.6394], ["O", "8j", 0.1424, 0.2615, 0.0749]], "relaxed_in": "r²SCAN", "starting_structure": "a measured one from the Crystallography Open Database"}, "ground_state": {"method": "r²SCAN", "program": "dft", "energy_above_hull_meV_per_atom": 0, "magnetic_order": "none"}, "notes_on_the_results": {"notes": ["The conductivity isn't settled, since the fitted force constants give imaginary phonons, among them one of 20i cm⁻¹ at q = (1, 0, 1/2) (in the Brillouin zone of C2/m), with 62% of its kinetic energy on O (27% on O3 and 18% on O2) and 32% on K (27% on K2), so the crystal may be unstable at 0 K in this method, though the error from the fit or the k-points can be as large in a soft mode.", "With the imaginary modes simply left out, phono3py gives 0.63 W/(m K) at 600 K, as a mean over directions, with principal values from 0.57 to 0.72. That is by relaxation times and tunnelling, and without four-phonon scattering. It may be far off, and counts as no value. In our test in DFT, five real crystals with modes of up to 110i cm⁻¹ came out at 0.3 to 1.9 times their measured conductivities.", "Its harmonic spectrum, by frozen waves, leaves it unsettled whether any mode is imaginary. The lowest came out at 13i cm⁻¹ at q = (1, 0, 1/2)."]}, "run_times": {"this_property": ["Drawing of randomly displaced supercells: 2 s on 4 vCPUs (AMD EPYC).", "r²SCAN single point, 50 runs: from 7 s to 16 s (both of those: 70 atoms, 4 k-points) on 16 vCPUs (AMD EPYC), summing to 9.2 min.", "r²SCAN single point, 54 runs: from 14 s (42 atoms, 4 k-points) to 30 s (42 atoms, 2×2×2 k-mesh) on 4 vCPUs (AMD EPYC), summing to 19 min.", "r²SCAN DFPT permittivity and Born charges with their ground state (14 atoms, 36 k-points, further k-points of its own for the field's response): 11 s on 16 vCPUs (AMD EPYC).", "phono3py, harmonic phonons, after a fit of force constants to given forces (14 atoms, 630 q-points): 90 s on 16 vCPUs (AMD EPYC).", "phono3py, phonon Boltzmann transport by relaxation times with three-phonon scattering, after a fit of force constants to given forces (14 atoms, 630 q-points): 4.6 min on 16 vCPUs (AMD EPYC).", "Together these used 5.4 vCPU-hours."]}}